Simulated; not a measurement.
{"formula": "Cu2CdSiSe4", "space_group": "Pmn2_1", "property": "point defect", "of": {"defect": "Cd on Cu's site"}, "method": {"name": "HSE06 supercell at one k-point, with the atoms held where r²SCAN left them after a search in PBEsol, and corrected for its size", "program": "VASP 6.6.1, with our DFT code for the band gap and the permittivities, and pydefect 0.10.1 for the correction", "known_error": "This sort of defect wasn't checked systematically, but donors' levels deeper than 0.1 eV were 0.3 eV from measured ones on average, and anion vacancies' 0.5 eV."}, "notes": ["Charges from +1 to −1 were calculated, in a supercell of 48 atoms whose images lie 9.5 Å apart. There, at one mean-value k-point, away from Γ, VASP relaxed eight defect structures with PBEsol, and then, with r²SCAN, the best at each charge that the defect held. A relaxation stops, often at its first step in the second functional, once it is predicted to gain under 4 meV more in the first or 8 meV in the second, and that gain is counted. One that runs out of steps may have up to 50 meV left. The size correction (after Kumagai and Oba) uses a static permittivity of 10.0 to 11.0 by axis.", "A DX centre isn't ruled out, since the search has missed that deep state of charge −1 in other such donors. Only the nearest neighbours are listed, so longer bonds may be left out.", "A shallow level's depth isn't the hybrid's own, since the model takes its mass and permittivity from the study in r²SCAN.", "The remaining notes are on the crystal's structure and ground state.", "r²SCAN puts Cu's and Ag's filled d levels too high, so such a compound's gap is typically 0.6 to 1.1 eV too narrow, and can close."], "caution": "Some of these results are doubtful; see the notes after them.", "values": {"host_band_gap_eV": 1.57, "stable_charges": [1, 0], "further_charges_may_be_stable": true, "transition_levels": [{"charges": "+1/0", "above_valence_band_eV": 1.55, "below_conduction_band_eV": 0.02, "kind": "shallow donor"}]}, "structure": {"cell": {"a": 8.016, "b": 6.809, "c": 6.569}, "sites": [["Cu", "4b", 0.2521, 0.1755, 0], ["Cd", "2a", 0, 0.6514, 0.0052], ["Si", "2a", 0, 0.3218, 0.5073], ["Se", "2a", 0, 0.2924, 0.1576], ["Se", "2a", 0, 0.6474, 0.6003], ["Se", "4b", 0.2277, 0.1572, 0.635]], "relaxed_in": "r²SCAN", "starting_structure": "a calculated one from the Materials Project"}, "ground_state": {"method": "r²SCAN", "program": "our DFT code", "energy_above_hull_meV_per_atom": 0, "magnetic_order": "none"}, "notes_on_the_results": {"notes": ["VASP then ran HSE06 on two of the defect's structures and on the perfect cell, with the atoms held. Those are the states that were stable in r²SCAN or might become so, and the hybrid hasn't tested any other charge. The valence-band top is the perfect cell's highest level, moved by r²SCAN's step from its k-point to the true top, and the gap of 1.6 eV is HSE06's by our DFT code.", "As the Fermi level rises through the gap, the defect's charge goes from +1 to 0. (+1/0) is shallow: no deeper state of its electron was found, and a hydrogen-like model with a calculated band mass of 0.14 free-electron masses binds it by roughly 0.017 eV. No negative state was found to be stable in the gap.", "Counting from the valence-band top, the study from r²SCAN's energies, in the same gap, has (+1/0) shallow, about 0.017 eV from the conduction-band bottom by a hydrogen-like model.", "At a charge of +1, it has 4 Se at 2.63 Å, where Cu had 4 Se at 2.41 to 2.44 Å.", "In HSE06 some of the charge is in a band at a charge of 0, so that state is left out.", "These further numbers aren't settled. A state at a charge of 0 isn't counted, since some of the charge is in a band. If it is counted, then by HSE06's own states, at +1 and 0, (+1/0) lies 0.57 eV inside the conduction band. The energy of so spread an electron depends on the cell. At its one k-point, the perfect crystal's lowest empty level lies 0.87 eV above the conduction-band bottom, and the electron gains up to 0.12 eV by exchange with itself."]}, "run_times": {"this_property": ["Our DFT code, r²SCAN single point (16 atoms, 36 k-points): 22 s on 4 vCPUs (AMD EPYC).", "Our DFT code, HSE06 single point with band energies (16 atoms, 54 k-points, bands at 1 k-point): 3.5 min on 16 vCPUs (AMD EPYC).", "Our DFT code, r²SCAN single point with band energies (16 atoms, 54 k-points, bands at 4 k-points): 33 s on 4 vCPUs (AMD EPYC).", "Our DFT code, r²SCAN DFPT Γ-point phonons, permittivity and Born charges with their ground state (16 atoms, 120 k-points, further k-points of its own for the field's response): 5.0 min on 16 vCPUs (AMD EPYC).", "pydefect, finite-size charge corrections, 8 runs: 2 to 3 s each on 4 vCPUs, summing to 17 s.", "Its runs, timed or not, include those on the perfect crystal, and the semilocal search for the defect's structures."]}}